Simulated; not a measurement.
{"formula": "Y2ScAuC", "space_group": "P4/mmm", "property": "Mössbauer parameters", "of": {"nucleus": "197Au"}, "method": {"name": "r²SCAN", "program": "dft", "known_error": "Those of linear gold(I) were 11 to 38% too small, and those of square-planar gold(III) up to 1.9 mm/s off, most of all where the measured one is near zero. These runs use the DFT code's usual PAW data, as the ground state did."}, "notes": ["The hyperfine field rests on the calculated magnetic order, leaves out its orbital and dipolar parts, which can be as large, and isn't given as a value. It has hardly been tested at this nucleus, and may be several times off.", "Spin–orbit coupling is left out, which can move the gradients at and beside Au. In our tests it moved some heavy elements' by next to nothing, and Bi's in Bi₂Se₃ by over half.", "The gradients are those of the magnetic state, whose order, uneven filling of the orbitals or slight distortion can give a site a gradient or an asymmetry that the structure's symmetry forbids.", "The line was fitted to shifts from −1.47 to +2.45 mm/s, so one outside that range may be further off."], "caution": "The crystal's structure or ground state is in some doubt; see the notes after the results.", "values": {"sites": {"Au": {"isomer_shift_mm_per_s": null, "quadrupole_splitting_mm_per_s": 3.0, "Vzz_1e21_V_per_m2": 28.3, "asymmetry": 0, "Vzz_axis": "along c", "contact_hyperfine_field_T": null}}}, "structure": {"cell": {"a": 4.905, "c": 4.379}, "sites": [["Y", "2e", 0, 0.5, 0.5], ["Sc", "1a", 0, 0, 0], ["Au", "1c", 0.5, 0.5, 0], ["C", "1b", 0, 0, 0.5]], "relaxed_in": "r²SCAN", "starting_structure": "a calculated one from the Alexandria database"}, "ground_state": {"method": "r²SCAN", "program": "dft", "energy_above_hull_meV_per_atom": 79, "magnetic_order": "ferromagnetic", "kind_of_order_is_decided_in_this_method": false}, "notes_on_the_results": {"notes": ["The parameters are for atoms at rest. Velocities are for the γ ray of 77.3 keV. The splitting has the sign of eQVzz, for the ground level's tabulated quadrupole moment Q of +547 mb (Stone, IAEA, INDC(NDS)-0833, 2021).", "At Au the isomer shift comes out as +4.47 mm/s.", "At Au the calculation gives a contact hyperfine field of −16.8 T, counted as positive along the crystal's net spin moment.", "By Löwdin's projections in the DFT code, Au's d orbitals hold 9.60 electrons, and dxy + dx²−y² − (dxz + dyz)/2 − dz² is 0.00, with z along the axis of Vzz. These counts move charge from anions to cations, so they compare only between sites with like neighbours, and to about 0.03 electron. A positive imbalance makes Vzz more positive, but uneven p orbitals, which aren't counted, often outweigh it.", "The isomer shift is against a source in Pt, from the density at the nucleus by a straight line that is fitted to the measured shifts of 12 sites. It misses those by nearly a fifth of their range, so the shift isn't given as a value.", "The remaining notes are on the crystal's structure and ground state.", "The magnetic order is undecided, since no order with opposed spins was tried. DFT often gives a metal weak moments that the real one lacks, so this one's may not be real.", "We don't give the band gap with spin–orbit coupling, which is in doubt."]}, "run_times": {"this_property": ["r²SCAN single point with electric field gradients (5 atoms, 3,744 k-points, spin-polarised): 66 s on 4 vCPUs (Intel Xeon).", "r²SCAN single point with electric field gradients on a coarser k-mesh as a check (5 atoms, 1,620 k-points, spin-polarised): 2.1 min on 4 vCPUs (Intel Xeon).", "r²SCAN single point (5 atoms, 784 k-points, spin-polarised): 26 s on 4 vCPUs (Intel Xeon).", "Together these used 15 vCPU-minutes."]}}